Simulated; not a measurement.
{"formula": "SrBiPaO2", "space_group": "I4mm", "property": "a calculation that gave no result", "of": {"calculation": "an absorption spectrum with spin–orbit coupling", "settings": {"gap": "HSE06", "wavelength": 589, "thickness": 500}}, "method": {"name": "an absorption spectrum with spin–orbit coupling, for the crystal as relaxed in r²SCAN", "program": "dft"}, "notes": ["The remaining notes are on the crystal's structure and ground state.", "Few compounds of Pa have been made, so a missing competing phase is likelier than usual.", "The ground state's two gaps alone don't show whether spin–orbit coupling has inverted the bands.", "Where empty 5f levels set the gap, that in r²SCAN can be far narrower than a hybrid functional's, and we haven't tested it against measurement.", "With spin–orbit coupling a gap in r²SCAN is usually too narrow, unless the bands are inverted, so it needn't be nearer the real one than the gap without."], "structure": {"cell": {"a": 3.977, "c": 13.321}, "sites": [["Sr", "2a", 0, 0, 0], ["Bi", "2a", 0, 0, 0.3365], ["Pa", "2a", 0, 0, 0.6889], ["O", "4b", 0, 0.5, 0.1152]], "relaxed_in": "r²SCAN", "starting_structure": "a calculated one from the Alexandria database"}, "ground_state": {"method": "r²SCAN", "program": "dft", "energy_above_hull_meV_per_atom": 0, "magnetic_order": "none"}, "notes_on_the_results": {"notes": ["With spin–orbit coupling r²SCAN's bands have no gap, against 0.24 eV without it, and a metal's spectrum with the coupling hasn't been set up here."]}, "run_times": {"this_calculation": ["r²SCAN single point (5 atoms, 100 k-points): 7 s on 4 vCPUs (Intel Xeon).", "r²SCAN+SOC single point with band energies (5 atoms, 147 k-points, with a search for the band edges over many further k-points): 12 s on 16 vCPUs (Intel Xeon).", "Together these used 3.7 vCPU-minutes."]}}